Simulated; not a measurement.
{"fragment": "HI", "formula": "HI", "covered_by": "I*, 6 in the cell, or 5.8 a nm²", "face": "Ir(111)", "about": "Part of a network of reactions for the thermal atomic layer deposition of Ir on itself. The slab was cut from the crystal at rev-vdW-DF2's lattice (a = 3.859 Å), and is 11.1 Å thick, with its lowest 67% of atoms held. In rev-vdW-DF2's tests of this slab with Cl, CO and an adatom, a finer k-mesh than the energies' moved an energy of adsorption by up to 0.02 eV (1.0%), a wider cell (where the site was the same) by 0.05 eV (2.3%), and more held layers by 0.06 eV (2.9%), where the percentages are of those energies' mean size.", "method": "Plane-wave PAW DFT in our DFT code. rev-vdW-DF2 made the structures and vibrations, from starts that learned potentials proposed, and r²SCAN+rVV10, optB88-vdW and RPBE are single points on those structures. optB88-vdW is close kin to rev-vdW-DF2, so their agreement shows little. RPBE has no dispersion, so it binds large fragments too weakly, to the slab and to each other. A star marks what is adsorbed. Energies are electronic, with no zero-point energy unless they say so. PET-MAD ran with D3 dispersion. The slab is Ir96, with its lowest 64 atoms held, in a cell of 1.03 nm² by 27.5 Å, with a dipole correction. Its k-mesh is 2×2 shifted for structures and 3×3 shifted for energies, which are extrapolated from a Gaussian smearing of 0.2 eV. Each energy had a search for lower electronic states. rev-vdW-DF2's also tested for a magnet, and the other methods have spin only where it found one. In a bond or a structure the slab's atoms are marked (s) and the layer's (l), and z is from the slab's highest atom under the layer alone. Atoms count as bonded within 1.22 times the sum of their covalent radii plus 0.1 Å, and hollows of different stacking aren't told apart. Wavenumbers are with the slab held still, so by the reduced mass the stretch of a bond to one of its atoms is too low, by up to about half where that atom is much the lighter. The layer is held still too, so the stretch of a heavy atom's bond to one of its light atoms can be several times too low. The layer's copies are spectators, and whatever the equation names is added to them. Every structure has that same count, which stay whole on the slab but are arranged anew, and its energy is taken against the layer alone, as its own search arranged it, which needn't be the lowest way. What is added can squeeze the spectators into the rest of a small cell, which can cost more than on a wide face at this coverage. Only a metal atom that is added, bare or in a complex, may bond to spectators, and not if one of its ligands is their like. Any other bond to one counts as another species, and so as another step. Whether such a layer would form, or last at a process's temperature, isn't tested here.", "the_layer_alone_in_rev-vdW-DF2": {"copies_by_their_bonds": {"I to 3 Ir": 4, "I to 2 Ir": 1, "I to 1 Ir": 1}}, "known_errors": ["Against 9 binding energies of H, O and small molecules on Ru, Rh and Ir, derived from measurements, the mean absolute error was 0.33 eV (29% of the mean size) in rev-vdW-DF2, 0.49 (43%) in r²SCAN+rVV10, 0.33 (29%) in optB88-vdW and 0.29 (25%) in RPBE. In rev-vdW-DF2, all of them were too strong. RPBE's error is mostly that of NH₃ and two alkanes, which it binds too weakly or not at all. In rev-vdW-DF2, 7 differences between them of over 0.2 eV (0.61 on average) were 25% off, and 100% had the right sign. So rev-vdW-DF2 missed our pass mark (0.2 eV and 25%, with differences under 50% off and 85% right in sign). Trends between faces are barely tested. No measured case had a halogen, a precursor or a large ligand, or was on Mo or a compound.", "That check is of clean faces. Among spectators only two values were checked, water's binding among O on Ru and CO's barrier to burning among O on Rh (with 0.44 of a layer, against the measured 0.5), and the mean absolute error was 0.18 eV (20% of the mean size) in rev-vdW-DF2, 0.33 (37%) in r²SCAN+rVV10, 0.18 (21%) in optB88-vdW and 0.27 (30%) in RPBE. These are too few for a pass.", "A lower arrangement may exist. A fragment that is no step's reactant has seldom had such a start.", "Of 161 random states and tops on covered faces, a search twice as long from another seed found one lower by over 0.1 eV for 29 (18%), by 1.12 eV at most, and only a higher one for 25. It found one for 1 of the 2 that had none.", "In 14 random cases with no spin in the narrower cells, VASP's r²SCAN+rVV10 gave the saddles' heights over their two ends within 0.008 eV of this program's on average (1.0% of their mean size), and 0.04 eV at worst."], "search": "The learned potential PET-MAD relaxed 56 starts, and then 32 changes to the lowest. One more had DFT's state on the clean face, held while the spectators settled. Some were set aside, as it broke up (26 starts); it bonded to a spectator (10 starts). Another learned potential relaxed the lowest again. DFT relaxed 6 of the proposed structures.", "reaction": "HI(g) → HI*", "its_energy_eV": {"covered": {"rev-vdW-DF2": -0.82, "r²SCAN+rVV10": -0.91, "optB88-vdW": -0.86, "RPBE": -0.08, "range": "0.83 eV, 124% of their mean size (0.09 eV without RPBE)", "signs": "agree"}}, "in_rev-vdW-DF2": {"bonded": "H to 1 Ir", "bonds_to_the_slab_Å": {"H2–Ir(s)": [1.71]}, "own_bonds_Å": {"I1–H2": 2.1}, "bader_charge_e": -0.34, "bader_charges_e": {"I1": -0.34, "H2": -0.0}, "work_function_eV": {"the_layer_alone": 4.55, "with_it": 5.15}, "wavenumbers_cm-1": "27 30 69 411 459 1223", "to_the_nearest_spectators_Å": ["I1–I(l) 3.79", "I1–I(l) 3.99", "I1–I(l) 4.20"], "structure_Å": "I1 0.00 0.00 3.71; H2 -0.06 -0.05 1.61; Ir(s) -0.23 -0.06 -0.09; I(l) -2.99 -1.70 2.12; I(l) -2.93 2.28 2.25; I(l) 3.83 0.70 2.14"}, "notes": ["So that value says nothing of the layer's effect, and isn't given."], "run_times": ["a search for a fragment's layers with the learned potential PET-MAD (106 atoms): 1,643 s on 16 vCPUs (AMD EPYC).", "anneals by molecular dynamics, and relaxations with a learned potential, and not DFT (102 atoms): 94 s on one shared H100.", "relaxations with a learned potential, and not DFT, 2 runs (102 to 104 atoms): 1 to 2 s each on one shared H100.", "rev-vdW-DF2 relaxation of a slab in our DFT code, 10 runs (102 to 104 atoms): 104 to 257 s each on 16 vCPUs (AMD EPYC, Intel Xeon).", "rev-vdW-DF2 single point on a slab in our DFT code, with a search for lower electronic states, 3 runs (102 to 104 atoms): 68 to 807 s each on 16 vCPUs (AMD EPYC, Intel Xeon).", "a search for a fragment's poses with the learned potential PET-MAD (98 atoms): 182 s on 16 vCPUs (AMD EPYC).", "a search for a fragment's poses among spectators with the learned potential PET-MAD (104 atoms): 295 s on 16 vCPUs (AMD EPYC).", "a search for spectators' places around a held fragment with the learned potential PET-MAD (104 atoms): 149 s on 16 vCPUs (Intel Xeon).", "r²SCAN+rVV10 single point on a slab in our DFT code, with a search for lower electronic states, 2 runs (102 to 104 atoms): 304 to 312 s each on 16 vCPUs (AMD EPYC).", "optB88-vdW single point on a slab in our DFT code, with a search for lower electronic states, 2 runs (102 to 104 atoms): 108 to 158 s each on 16 vCPUs (AMD EPYC, Intel Xeon).", "RPBE single point on a slab in our DFT code, with a search for lower electronic states, 2 runs (102 to 104 atoms): 81 to 91 s each on 16 vCPUs (AMD EPYC).", "rev-vdW-DF2 force constants of an adsorbate by finite differences in our DFT code (104 atoms): 413 s on 16 vCPUs (Intel Xeon)."]}